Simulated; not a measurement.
{"title": "Dissociative adsorption, on bare cubic TaN(100), distorted: RuCp₂ dissociates at its bond to Cp", "sort": "dissociative adsorption", "process": "Steps of this sort occur in chemical vapour and atomic layer deposition. These molecules and this surface are one of many combinations that were calculated for comparison, and need not be a working process.", "equation": "RuCp₂ → Ru(C₅H₅)* + C₅H₅*", "notation": "A star marks what is bound to the surface. Cp is cyclopentadienyl.", "surface": "bare cubic TaN(100), distorted", "molecules": ["RuCp₂, bis(cyclopentadienyl)ruthenium"], "series": [{"series": "on several surfaces: RuCp₂ dissociates at its bond to Cp", "what_changes": "the surface", "here": "bare cubic TaN(100), distorted"}, {"series": "on bare cubic TaN(100), distorted: M(C₅H₅)₂ dissociates at its bond to Cp", "what_changes": "the central atom M", "here": "Ru"}], "method": {"slab": "The slab was cut from the bulk crystal, with 3 atomic layers. The lowest is held at the bulk's places. The best arrangements from annealing with the learned potential PET-MAD-S were at most 0.01 eV lower in DFT. The cell has r²SCAN+rVV10's own lattice constants. Real cubic TaN has vacancies. This perfect, thin slab distorts, which lifts one top N in four and lowers the energy by about 0.17 eV for each top Ta. That pattern is this cell's, not a measured one, and an adsorbate can change it. For this record DFT relaxed all but the 32 held atoms of the slab's 96 (Ta₄₈N₄₈), in a periodic cell of 12.41 by 12.41 Å at 90° (1.54 nm²) that is 25 Å high.", "dft": "Plane-wave PAW DFT in our DFT code, with a cutoff of 510 eV (around which the plane waves fade out), a 3×3 mesh of k-points centred on Γ, Gaussian smearing of 0.2 eV and a dipole correction. Each gas is one molecule in a box, at the same cutoff. Structures were converged on r²SCAN+rVV10's own forces, to 0.03 eV/Å unless a doubt says otherwise, by our optimiser, in which a learned potential only chooses the next point. Each energy is then a single point with a search for lower electronic states, magnetic ones included. The values in rev-vdW-DF2 and RPBE are such single points on r²SCAN+rVV10's structures, and not those methods' own minima or saddles. RPBE has no dispersion term, so can put a state that dispersion binds, as it does a large adsorbed molecule, far too high.", "search": "Paths were searched with the potential PET-MAD (PET-MAD-S 1.6, learned from r²SCAN without spin), with D3(BJ) added. From 16 choices of reacting atoms it relaxed 336 poses with the bonds half made, tried to climb from 48 of them to saddles, and drove the bonds from 30 other starts, and found 8 paths, repeats included. The choices were of these sorts: with the molecule's Ru brought to an N atom bonded to five Ta, and its C to a Ta atom bonded to five N; over one Ta atom; with the molecule's Ru brought to a Ta atom bonded to five N, and its C to a Ta atom bonded to five N. A second learned potential made 184 further searches for saddles and relaxed 200 poses of the adsorbed gas. A path, or another reaction altogether, may exist.", "warnings": "The optimiser's points go through the program's interface for dynamics, which can warn of a trajectory's energy whenever the search jumps to an unrelated structure. A real change of electronic state at a given structure shows against its single point, and is then listed as a doubt."}, "known_errors": ["This sort of step missed our check against measurements. Against 10 barriers from the gas to the dissociation of H₂, CH₄ and NH₃ on elemental metals, derived from experiments, r²SCAN+rVV10 was off by 0.34 eV on average (55% of their mean size), and too low in 9. Of 24 differences over 0.3 eV between those cases, r²SCAN+rVV10 had the right sign in 24, and was off by 0.26 eV (35%) on average. Most of the references are for a rigid face, where ours relaxes. That of H₂ on Ru is on the way in from the gas, where ours is a later saddle. No precursor was checked.", "In 97 random steps of this kind, searched with one potential, a second search with twice the tries found a path more than 0.1 eV lower, or one with no barrier, in 16, where barriers averaged 0.9 eV. Three slower ones hadn't ended, and neither search can find a mechanism that wasn't among its routes.", "On our structures, mostly of non-metals, VASP's single points repeated 133 of r²SCAN+rVV10's barriers to 0.008 eV on average (1% of their mean size), and 159 reaction energies to 0.012 eV (1%). A finer k-mesh moved such values by under 0.01 eV on average (under 1%), and by 0.17 eV at most.", "This face's energies depend on the slab's thickness. Molecules and reactions weren't tested so. ", "Energies are electronic ones, extrapolated to no smearing, with no zero-point, thermal or entropy terms and no spin–orbit coupling. They hold for this slab and coverage, and the slab's size wasn't varied for this case."], "doubts": ["Some of these results are doubtful; see the notes after them."], "reacting_bonds": {"where_the_product's_search_began": "with the molecule's Ru brought to an N atom bonded to five Ta, and its C to a Ta atom bonded to five N", "bonds_to_break": ["Ru97–C98", "Ru97–C99", "Ru97–C100", "Ru97–C101", "Ru97–C102"], "pairs_that_the_search_drew_together": ["Ru97–N89", "C98–Ta74"]}, "outcome": "No path for this step was found, so the barrier is unknown. One search ended thus: “The search hadn't ended after 123 DFT calculations.” The surface after the step is the product that the potential put first, relaxed by DFT. The lowest product found is another.", "values": [{"quantity": "barrier", "definition": "No path was found.", "eV": null}, {"quantity": "adsorption energy", "definition": "The energy of the adsorbed complex less that of the reactants apart. It's negative where the gas binds, before it reacts. Only places near the reacting sites were searched.", "eV": {"r²SCAN+rVV10": -0.88, "rev-vdW-DF2": -0.68, "RPBE": 0.41}, "agreement": "The slab's 2 methods with dispersion agree on the sign, and span 0.20 eV, or 23% of r²SCAN+rVV10's value. RPBE, without dispersion, has the opposite sign to r²SCAN+rVV10."}, {"quantity": "reaction energy", "definition": "The energy of the surface after the step less that of the reactants apart. It's negative where the step releases energy.", "eV": {"r²SCAN+rVV10": -2.32, "rev-vdW-DF2": -1.67, "RPBE": 0.46}, "agreement": "The slab's 2 methods with dispersion agree on the sign, and span 0.65 eV, or 28% of r²SCAN+rVV10's value. RPBE, without dispersion, has the opposite sign to r²SCAN+rVV10."}, {"quantity": "reaction energy to the lowest product found", "definition": "The same equation's energy, to the lowest product of a separate search over sites and conformers, which a learned potential proposed and DFT relaxed. No path to that product was calculated. This case's series take this value. Its route or site, before it relaxed: with the molecule's Ru brought to a Ta atom bonded to five N, and its C to a Ta atom bonded to five N. In it Ta73 is bonded to N92, N88, N57, N89, N85 and C98; Ta74 is bonded to N89, N90, N58, N86 and N85; Ru97 is bonded to N86, C110, C111, C109, C112 and C108; C98 is bonded to H103, C99, C102 and Ta73; C99 is bonded to H104, C100 and C98; C100 is bonded to H105, C101 and C99; C101 is bonded to H106, C100 and C102; C102 is bonded to H107, C101, C98 and Ta76.", "eV": {"r²SCAN+rVV10": -2.99, "rev-vdW-DF2": -2.68, "RPBE": -0.71}, "agreement": "The slab's 2 methods with dispersion agree on the sign, and span 0.31 eV, or 10% of r²SCAN+rVV10's value. RPBE, without dispersion, has the same sign as r²SCAN+rVV10."}], "notes": ["In rev-vdW-DF2 the atoms' moments differ much from r²SCAN+rVV10's in the surface before the step, the adsorbed complex and the surface after the step.", "In RPBE the atoms' moments differ much from r²SCAN+rVV10's in the surface before the step, the adsorbed complex and the surface after the step."], "states": {"about": "All of these are r²SCAN+rVV10's, unless a key names another method. An atom's number is its place in the cell, and a bonded neighbour is any atom within about 1.3 times the sum of the covalent radii, which at a saddle can be a mere contact. Energies count from the surface before the step, with any arriving gas far away. Atoms' moments are Hirshfeld's. Where a molecule has no bound empty level, its LUMO is a state of its box. A d band's centre is taken from 10 eV below the Fermi level to 5 eV above. The dipole is the whole cell's, and is positive where its positive end is on top.", "in_order": [{"state": "the surface before the step", "is": "a minimum", "bonded_neighbours_Å": {"Ta74": "N58 2.12, N90 2.15, N89 2.19, N86 2.20, N85 2.38", "N89": "Ta73 2.19, Ta74 2.19, Ta78 2.21, Ta77 2.21, Ta46 2.36"}, "bader_charges_e": {"Ta74": 1.82, "N89": -1.76}, "moments_muB": {"cell": 0.12, "Ta74": -0.01, "N89": 0.0}, "work_function_eV": 3.34, "d_band_centres_from_the_fermi_level_eV": {"Ta74": -0.02}, "dipole_e_Å": 0.33}, {"state": "the arriving gas", "is": "a molecule of RuC₁₀H₁₀", "lengths_Å": {"Ru97–C98": 2.18, "Ru97–C99": 2.18, "Ru97–C100": 2.18, "Ru97–C101": 2.18, "Ru97–C102": 2.18}, "bonded_neighbours_Å": {"Ru97": "10 C at 2.18 to 2.18", "C98": "H103 1.08, C99 1.43, C102 1.43, Ru97 2.18", "C99": "H104 1.08, C100 1.43, C98 1.43, Ru97 2.18", "C100": "H105 1.08, C99 1.43, C101 1.43, Ru97 2.18", "C101": "H106 1.08, C102 1.43, C100 1.43, Ru97 2.18", "C102": "H107 1.08, C101 1.43, C98 1.43, Ru97 2.18"}, "bader_charges_e": {"Ru97": 0.66, "C98": -0.11, "C99": -0.11, "C100": -0.11, "C101": -0.11, "C102": -0.11}, "homo_lumo_gap_eV": {"r²SCAN+rVV10": 4.28}}, {"state": "the adsorbed complex", "is": "a minimum off the path, the lowest that was found with the gas whole and none of the step's bonds parted, which may lie at another site", "energy_eV": -0.88, "lengths_Å": {"Ru97–C98": 2.18, "Ru97–C99": 2.18, "Ru97–C100": 2.18, "Ru97–C101": 2.17, "Ru97–C102": 2.17, "C112–Ta74": 2.87, "H117–Ta74": 2.81}, "bonded_neighbours_Å": {"Ta74": "N58 2.14, N89 2.19, N90 2.19, N86 2.22, N85 2.31", "Ru97": "10 C at 2.17 to 2.18", "C98": "H103 1.08, C99 1.43, C102 1.43, Ru97 2.18", "C99": "H104 1.08, C98 1.43, C100 1.43, Ru97 2.18", "C100": "H105 1.08, C99 1.43, C101 1.43, Ru97 2.18", "C101": "H106 1.08, C100 1.43, C102 1.43, Ru97 2.17", "C102": "H107 1.08, C98 1.43, C101 1.43, Ru97 2.17", "C112": "H117 1.08, C111 1.44, C108 1.44, Ru97 2.18", "H117": "C112 1.08"}, "bader_charges_e": {"Ta74": 1.9, "Ru97": 0.68, "C98": -0.11, "C99": -0.1, "C100": -0.11, "C101": -0.11, "C102": -0.11, "C112": -0.22, "H117": 0.07, "sum over the atoms from the gas": -0.02}, "moments_muB": {"cell": 0.08, "Ta74": 0.01, "Ru97": 0.0, "C98": 0.0, "C99": 0.0, "C100": 0.0, "C101": 0.0, "C102": 0.0, "C112": 0.0, "H117": 0.0}, "work_function_eV": 2.79, "dipole_e_Å": 0.88}, {"state": "the surface after the step", "is": "a minimum", "energy_eV": -2.32, "lengths_Å": {"Ru97–C98": 3.97, "Ru97–C99": 5.32, "Ru97–C100": 5.93, "Ru97–C101": 5.19, "Ru97–C102": 3.82, "Ru97–N89": 2.02, "C98–Ta74": 2.8}, "bonded_neighbours_Å": {"Ta74": "N85 1.98, N89 1.98, N86 2.10, N90 2.68, C102 2.44, C98 2.80", "N89": "Ta74 1.98, Ta46 2.11, Ta73 2.19, Ta78 2.24, Ru97 2.02", "Ru97": "N89 2.02, C112 2.25, C108 2.27, C111 2.27, C110 2.29, C109 2.30, Ta77 2.70", "C98": "H103 1.08, C99 1.41, C102 1.43, Ta74 2.80", "C99": "H104 1.08, C98 1.41, C100 1.44, Ta75 2.60", "C100": "H105 1.09, C101 1.39, C99 1.44", "C101": "H106 1.08, C100 1.39, C102 1.44", "C102": "H107 1.08, C98 1.43, C101 1.44, Ta74 2.44"}, "bader_charges_e": {"Ta74": 2.13, "N89": -1.55, "Ru97": -0.23, "C98": -0.14, "C99": -0.2, "C100": -0.12, "C101": -0.06, "C102": -0.26, "sum over the atoms from the gas": -1.18}, "moments_muB": {"cell": 0.69, "Ta74": 0.0, "N89": 0.0, "Ru97": 0.0, "C98": 0.0, "C99": 0.0, "C100": 0.0, "C101": 0.0, "C102": 0.0}, "work_function_eV": 3.27, "dipole_e_Å": 0.37, "other_bonds_since_the_reactants": "Ta74–C102, Ta75–C99 and Ta77–Ru97 formed, and Ta36–N95, N58–Ta74, Ta74–N90 and Ta77–N89 parted"}]}, "structures": {"about": "Positions in Å of the reacting groups and the atoms that hold them, with the vacuum along +z. The slab is periodic in its plane, so two bonded atoms may be printed a cell apart. The minima and saddles are r²SCAN+rVV10's.", "the surface before the step": "Ta46 12.56 6.21 8.19; N58 10.85 7.59 8.15; Ta73 10.99 4.54 10.24; Ta74 10.99 7.87 10.24; Ta75 10.99 10.74 10.24; Ta77 13.84 4.57 10.22; Ta78 13.84 7.84 10.22; N85 9.30 6.20 10.35; N86 9.32 9.31 10.35; N89 12.38 6.20 10.54; N90 12.44 9.31 10.92", "the surface after the step": "Ta46 12.53 6.17 8.17; N58 11.07 7.75 8.00; Ta73 11.06 4.64 10.25; Ta74 10.43 7.73 10.86; Ta75 10.88 10.90 10.25; Ta77 14.06 4.61 10.23; Ta78 13.90 7.71 10.28; N85 9.17 6.22 10.60; N86 9.22 9.34 10.28; N89 11.93 6.65 10.14; N90 12.47 9.39 10.33; Ru97 12.58 6.07 11.96; C98 10.91 9.55 12.92; C99 10.29 10.80 12.78; C100 8.87 10.60 12.95; C101 8.65 9.25 13.15; C102 9.90 8.55 13.09; H103 11.98 9.37 12.97; H104 10.80 11.75 12.86; H105 8.13 11.39 13.03; H106 7.68 8.78 13.32; H107 10.09 7.57 13.51; C108 12.59 4.52 13.61; C109 11.84 5.63 14.09; C110 12.71 6.76 14.14; C111 14.00 6.34 13.71; C112 13.93 4.96 13.38; H113 12.22 3.51 13.48; H114 10.80 5.61 14.38; H115 12.44 7.74 14.50; H116 14.89 6.96 13.67; H117 14.76 4.33 13.09"}, "notes_on_the_results": {"doubts": ["Off the path, the search met a minimum at -1.35 eV in r²SCAN+rVV10, in which bonds have already changed (Ru97–C98, Ru97–C100, Ru97–C101 and Ru97–C102 parted). So there may be an easier way, and no value counts from it.", "The single point of the lowest product has a force of 0.11 eV/Å, where the run that made its structure had 0.02.", "The program warned of the electronic state or energy of the lowest product (changed order, unconfirmed state).", "By the surface after the step, Ta36–N95 parted too. The equation doesn't show that, and the energies include it.", "The program warned of the electronic state or energy of the adsorbed complex (changed order, unconfirmed state).", "The program warned of the electronic state or energy of the surface after the step (unconfirmed state)."]}, "run_times": ["search for the step's paths with the learned potential PET-MAD and D3(BJ), 2 runs (117 atoms): 5,454 to 9,904 s each on 16 vCPUs (AMD EPYC).", "first guesses at the step's saddles with the learned potential PET-MAD and D3(BJ), 2 runs (117 atoms): 309 to 548 s each on 16 vCPUs (AMD EPYC, Intel Xeon).", "searches for saddles and their ends with a learned potential, and not DFT, 6 runs (117 atoms): 70 to 1,233 s each on one shared H100.", "turning groups about their bonds, with no energies, 2 runs: 2 s each on 4 vCPUs (AMD EPYC, Intel Xeon).", "relaxations with a learned potential, and not DFT, 3 runs (117 atoms): 49 to 58 s each on one shared H100.", "checks of the proposed structures with the learned potential PET-MAD and D3(BJ), 3 runs (117 atoms): 36 to 903 s each on 8 vCPUs (AMD EPYC, Intel Xeon).", "r²SCAN+rVV10 relaxation in our DFT code, with the learned potential PET-MAD choosing the steps (96 atoms): 511 s on 16 vCPUs (AMD EPYC).", "r²SCAN+rVV10 single point in our DFT code, with a search for lower electronic states (96 atoms): 11,662 s on 16 vCPUs (AMD EPYC).", "r²SCAN+rVV10 relaxation of a molecule in our DFT code, with the learned potential PET-MAD choosing the steps (21 atoms): 40 s on 8 vCPUs (AMD EPYC).", "r²SCAN+rVV10 single point of a molecule in our DFT code, with a search for lower electronic states (21 atoms): 50 s on 8 vCPUs (AMD EPYC).", "r²SCAN+rVV10 search for saddles and their ends in our DFT code, with the learned potential PET-MAD choosing the steps, 2 runs (117 atoms): 54,212 to 54,271 s each on 32 vCPUs (AMD EPYC).", "r²SCAN+rVV10 relaxation in our DFT code, with the learned potential PET-MAD choosing the steps, 11 runs (117 atoms): 4,244 to 9,909 s each on 32 vCPUs (AMD EPYC, Intel Xeon).", "r²SCAN+rVV10 single point in our DFT code, with a search for lower electronic states, 11 runs (117 atoms): 2,276 to 6,538 s each on 32 vCPUs (AMD EPYC, Intel Xeon).", "search for the lowest product with the learned potential PET-MAD and D3(BJ) (117 atoms): 896 s on 16 vCPUs (AMD EPYC).", "rev-vdW-DF2 single point in our DFT code, with a search for lower electronic states, 5 runs (96 to 117 atoms): 483 to 738 s each on 32 vCPUs (AMD EPYC, Intel Xeon, Intel Xeon 6975P-C).", "RPBE single point in our DFT code, with a search for lower electronic states, 5 runs (96 to 117 atoms): 547 to 1,624 s each on 32 vCPUs (AMD EPYC, Intel Xeon 6975P-C).", "rev-vdW-DF2 single point of a molecule in our DFT code, with a search for lower electronic states (21 atoms): 38 s on 8 vCPUs (AMD EPYC).", "RPBE single point of a molecule in our DFT code, with a search for lower electronic states (21 atoms): 23 s on 8 vCPUs (AMD EPYC).", "r²SCAN+rVV10 force constants by finite differences in our DFT code, 3 runs (117 atoms): 6,798 to 17,208 s each on 32 vCPUs (AMD EPYC, AMD EPYC 9755).", "r²SCAN+rVV10 force constants by finite differences in our DFT code (21 atoms): 530 s on 8 vCPUs (AMD EPYC).", "r²SCAN+rVV10 force constants by finite differences in our DFT code (96 atoms): 1,401 s on 16 vCPUs (Intel Xeon 6975P-C)."]}